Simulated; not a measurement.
{"property": "adsorption energy", "adsorbate": "phenol", "adsorbate_name": "phenol", "adsorbate_formula": "C6H6O", "surface": "bare Ir(111)", "series": ["Adsorption of water and the alcohols, ROH, on bare Ir(111), changing the group R", "Adsorption of substituted benzenes on bare Ir(111), changing the substituent", "Adsorption of phenol on the close-packed faces of bare metals, changing the metal"], "definition": "The energy of the slab with one adsorbate, less those of the relaxed clean slab and the free adsorbate, so that a negative one means binding. It has no zero-point, thermal or spin–orbit term.", "method": "Plane-wave PAW DFT, with a dipole correction and Gaussian smearing of 0.2 eV, extrapolated to none. r²SCAN+rVV10 relaxed the slabs at a cutoff of 570 eV with a shifted 2×2 mesh, and their energies are single points with a shifted 3×3 mesh. rev-vdW-DF2 and vdW-DF2 each relaxed the lowest structure and its references again, with no search of its own (so a looser form may be lower in it) and with the slab scaled to its own lattice, at 510 eV (570 for vdW-DF2). The free adsorbate is in a box, at Γ with 0.01 eV of smearing, relaxed from a conformer that the learned potential OrbMol chose. The DFT code's cutoffs are the middle of a smooth edge, and its single points have its search for lower electronic states. The slab's runs have no spin.", "slab": "The slab was cut from the bulk crystal, with 4 atomic layers. The lowest 2 are held at the bulk's places. Its cell has 64 Ir, and one adsorbate on one side, which is 0.98 per nm².", "search": "The learned potential PET-MAD with D3 and another learned potential proposed poses from 240 starts and 64 further moves. DFT took a few steps in 10 trials, and went on to relax 2. The search was for the whole molecule, and didn't look for its reactions, whose products may lie much lower. Starts were put in contact, so a barrier may lie between the gas and a structure here.", "known_errors": "Against 16 measured energies of NH₃ and small organic molecules on Cu, Ag, Au and Pt, r²SCAN+rVV10 failed our check. It missed them by 0.22 eV on average (31% of their mean), always binding too strongly, and changes between like cases by 0.22 eV (42%). The other methods' errors in the energies were 11% in rev-vdW-DF2, 34% in vdW-DF2 and 55% in RPBE (4 cases). Against the RPA on its own structures, on Cu, Ru, Mo and TiN, r²SCAN+rVV10 bound molecules more strongly by 0.42 eV on average (44%, in 38 cases), and atoms and radicals by 0.45 eV (12%, in 17). rev-vdW-DF2 did so by 21% and 13%. In 70 random cases, two searches that were at least as thorough as this one differed by over 0.05 eV in five (by up to 1.2 eV, or about 50%), and in a sixth only one of them found a minimum with the molecule whole. So a lower structure is missed in a few per cent or more. In 25 cases, 1.3 to 2 times the area moved the energy by 0.02 eV on average (1%), and 0.19 at most. On ten metallic faces two more held layers moved CO's and O's energies by 0.06 eV on average (2%), and by 0.13 at most. ", "adsorption_energy_eV": {"r²SCAN+rVV10": -2.49, "rev-vdW-DF2": -2.11}, "log10_of_the_desorption_rate_per_s": {"about": "Only an estimate, which takes the binding energy for the barrier. Its prefactor of 1e16 per second is assumed, and could be off by two or three powers of ten. Each 0.1 eV of error in the energy is about another, and r²SCAN+rVV10 mostly binds too strongly, so the true rate is probably higher, and may lie outside the range. A reaction may come first.", "150 °C": {"r²SCAN+rVV10": -14, "range_over_the_functionals": [-14, 13]}, "300 °C": {"r²SCAN+rVV10": -6, "range_over_the_functionals": [-6, 13]}}, "in_r²SCAN+rVV10": {"geometry": {"about": "A bond here is a distance within 0.4 Å of the sum of two covalent radii, or 0.3 Å with H.", "binding": "6 of its C are each bonded to 1 Ir of the surface.", "bonds_to_the_surface": {"adsorbate C (which had bonds to 2 C and 1 H) to surface Ir": {"ang": [2.17, 2.18, 2.18, 2.18, 2.19], "bond_index_ICOBI": [0.55, 0.53, 0.4, 0.4, 0.4]}, "adsorbate C (which had bonds to 2 C and 1 O) to surface Ir": {"ang": [2.24], "bond_index_ICOBI": [0.34]}}, "height_of_its_lowest_C_over_the_outermost_Ir_ang": 2.1, "its_most_changed_bonds_free_and_adsorbed_ang": {"C–C": [[1.387, 1.481], [1.389, 1.476], [1.391, 1.475], [1.392, 1.47]], "O–H": [[0.962, 0.973]]}, "largest_move_in_the_slab_but_for_H_ang": {"Ir": 0.15}, "shortest_distance_to_its_periodic_images_ang": 5.6}, "parts_of_the_energy_eV": {"straining_the_slab": 0.4, "straining_the_adsorbate": 1.98, "between_its_periodic_images_without_the_slab": 0.0, "joining_the_two_in_those_shapes": -4.87}, "rVV10's_term_within_the_whole_eV": -0.84, "bader_charges_e": {"net_on_the_adsorbate's_atoms": -0.1, "at_its_closest_bonds_before_and_after": {"adsorbate C (which had bonds to 2 C and 1 H)": [-0.01, -0.05], "adsorbate C (which had bonds to 2 C and 1 O)": [0.53, 0.51], "surface Ir": [-0.07, 0.05]}}, "dipole_of_the_free_adsorbate_debye": 1.26, "work_function_clean_and_covered_eV": [5.63, 4.46], "d_band_centre_of_the_clean_site_from_the_fermi_level_eV": {"Ir": -2.32}, "other_relaxed_structures": [{"binding": "6 of its C are each bonded to 1 Ir of the surface.", "closest_bonds": ["adsorbate C (which had bonds to 2 C and 1 H) to surface Ir, 2.17 Å", "adsorbate C (which had bonds to 2 C and 1 H) to surface Ir, 2.17 Å"], "energy_from_the_same_zero_eV": -2.46}], "structure": {"about": "In Å, from the slab's nearest atom, with z along the outward normal.", "cell_ang": [[10.844, 0.0, 0.0], [-5.422, 9.391, 0.0], [0.0, 0.0, 28.0]], "adsorbate": ["O 2.30 -3.80 2.54", "C 1.23 -3.09 2.08", "C 1.25 -1.66 2.04", "C 0.03 -0.83 2.00", "C -1.21 -1.63 2.05", "C -1.22 -3.06 2.05", "C 0.00 -3.88 2.00", "H 3.12 -3.31 2.35", "H 2.15 -1.18 2.41", "H 0.04 0.03 2.67", "H -2.11 -1.12 2.40", "H -2.12 -3.56 2.39", "H 0.01 -4.76 2.65"], "nearest_atoms_of_the_slab": ["Ir 0.00 0.00 0.00", "Ir -0.01 -4.68 -0.03", "Ir 1.43 -2.33 -0.03", "Ir -1.45 -2.33 0.00", "Ir 4.09 -2.34 -0.14", "Ir -2.76 -4.72 -0.14", "Ir 2.74 -4.73 -0.14", "Ir -2.77 0.04 -0.15", "Ir 2.74 0.04 -0.15", "Ir -4.12 -2.34 -0.14", "Ir 5.41 -4.69 -0.13", "Ir 1.34 -7.03 -0.13", "Ir -1.36 -7.03 -0.13", "Ir 1.33 2.35 -0.13", "Ir -1.35 2.35 -0.13"]}}, "as_the_other_functionals_relaxed_it": {"rev-vdW-DF2": {"lattice_longer_by_percent": 0.6, "bond_from_its_C_to_Ir_ang": 2.18}, "vdW-DF2": {"lattice_longer_by_percent": 4.0, "bond_from_its_C_to_Ir_ang": 2.27}}, "orbital_levels_from_the_vacuum_eV": {"about": "An empty level within 1.2 eV of the vacuum is left out.", "r²SCAN+rVV10": {"free_adsorbate": {"highest_filled": -5.7}}}, "runs_below": "They are those on the slab with its adsorbate, and any that ran out of memory. The references' had like inputs, and are left out with their warnings. The first steps were stopped after six on purpose, which the DFT code can call a failure.", "run_times": ["relaxations with a learned potential, and not DFT (77 atoms): 24 s on one shared H100.", "search for poses with the learned potential PET-MAD-S 1.6.0 and D3 (77 atoms): 1,154 s on 16 vCPUs (AMD EPYC).", "r²SCAN+rVV10 first steps from several poses in the DFT code, 3 runs (77 atoms): 707 to 1,051 s each on 8 vCPUs (AMD EPYC, Intel Xeon).", "r²SCAN+rVV10 relaxation (77 atoms): 588 s on 8 vCPUs (Intel Xeon).", "r²SCAN+rVV10 single point, 2 runs (77 atoms): 653 to 766 s each on 8 vCPUs (AMD EPYC, Intel Xeon).", "rev-vdW-DF2 relaxation (77 atoms): 287 s on 8 vCPUs (Intel Xeon).", "rev-vdW-DF2 single point (77 atoms): 129 s on 8 vCPUs (AMD EPYC).", "vdW-DF2 relaxation (77 atoms): 274 s on 8 vCPUs (AMD EPYC).", "vdW-DF2 single point (77 atoms): 132 s on 8 vCPUs (AMD EPYC)."]}